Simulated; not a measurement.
{"formula": "TlAg2CoF8", "space_group": "P2/m", "property": "magnetic ground state among collinear orders", "method": {"name": "r²SCAN+U (U = 2.3 eV on Co)", "program": "dft", "known_error": "On oxides and halides with a U in our tests, it told rightly whether a magnet has a net moment or is an antiferromagnet in 158 of 184, missed measured ordered moments by 0.3 μB on average, and gave an order to 10 of 11 that really have none. Its competing phases and elements may have used any of our builds. Put on one zero, their energies agreed within 0.13 meV per atom in nine of ten, but about one magnetic run in fifty ended in another state."}, "notes": ["The moments are spins alone, and a site's is that within a sphere whose radius is about 0.4 of its atom's shortest bond.", "A label such as F2 counts that element's sites, in the structure's order.", "The values with spin–orbit coupling rest on a further run, with no atom moved and the spins started along c. All the others leave it out.", "In our tests on five chlorides and bromides, the gap in r²SCAN with a U was up to 1.5 eV too narrow. We have tested no fluoride, whose gap may be several eV too narrow."], "caution": "Some of these results are doubtful; see the notes after them.", "values": {"magnetic_order": "antiferromagnetic", "kind_of_order_is_decided_in_this_method": true, "net_moment_μB_per_formula_unit": 0.0, "site_moments_μB": {"Co": [3.02, -3.02], "F2": [0.16, -0.16], "F3": [0.07, -0.07]}, "with_spin_orbit": {"sizes_of_spin_moments_μB": {"Co": 3.02, "F": {"from": 0.0, "to": 0.16}}}, "without_it_on_the_same_k_points": {"sizes_of_spin_moments_μB": {"Co": 3.02, "F": {"from": 0.0, "to": 0.16}}}, "list_of_orders": [{"order": "the ground state's order (spins opposed in all of the Co–Co pairs at 5.08 Å, none at 5.33 Å and all at 6.66 Å)", "energy_meV_per_magnetic_atom": -3.5}, {"order": "spins opposed in all of the Co–Co pairs at 5.08 Å, all at 5.33 Å and all at 6.66 Å", "energy_meV_per_magnetic_atom": -3.4}, {"order": "spins opposed in all of the Co–Co pairs at 5.08 Å, none at 5.33 Å and none at 6.66 Å", "energy_meV_per_magnetic_atom": -3.0}, {"order": "spins opposed in all of the Co–Co pairs at 5.08 Å, all at 5.33 Å and none at 6.66 Å", "energy_meV_per_magnetic_atom": -3.0}, {"order": "parallel spins", "energy_meV_per_magnetic_atom": 0}]}, "structure": {"cell": {"a": 5.081, "b": 6.66, "c": 5.326, "beta": 91.05}, "sites": [["Tl", "1a", 0, 0, 0], ["Ag", "2l", 0.5, 0.2729, 0.5], ["Co", "1b", 0, 0.5, 0], ["F", "2m", 0.3193, 0, 0.2567], ["F", "2n", 0.2871, 0.5, 0.2118], ["F", "4o", 0.1532, 0.2742, 0.8027]], "relaxed_in": "r²SCAN+U (U = 2.3 eV on Co)", "starting_structure": "a calculated one from the Alexandria database"}, "ground_state": {"method": "r²SCAN+U", "program": "dft", "energy_above_hull_meV_per_atom": 34}, "notes_on_the_results": {"notes": ["By their coarse meshes of k-points, the list's energies can be several meV off.", "Spins are opposed in all of the Co–Co pairs at 5.08 Å and in none at 5.33 Å. The spins form alternating (110) layers, 4.0 Å apart.", "This is the lowest state found from nine collinear starts. The list's distances and energies, per Co, are from rougher runs with fewer k-points, on the structure relaxed from parallel spins. With the full k-points, and relaxed only where that promised a gain, this state lies 3.5 meV per Co below parallel spins. Relaxing this order promised next to no gain, so its structure is the one to which the parallel start relaxed. The list leaves out further states, from −2.7 up.", "The electrons with a U may settle in several states, and this is the lowest that a search found in this cell."]}}